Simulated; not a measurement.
{"material": "amorphous Al₀.₆Mg₀.₄O₁.₃ on Si", "family": "amorphous insulators on silicon, germanium and other cubic channels", "design": {"channel": "Si", "host": "Al", "guest": "Mg", "share": 0.4, "nitrogen": 0}, "what": "one periodic stack of amorphous Al₀.₆Mg₀.₄O₁.₃ and Si(001), with two interfaces", "formula": "Al36Mg24O94Si88", "method": "A stack is periodic, with two abrupt interfaces on Si(001), and has no native oxide, interlayer, hydrogen or fixed charge. The insulator has just enough extra anions to take the electrons of the faces' cut bonds. The insulator was melted and quenched between the faces by the learned potential PET-MAD, with every mass set to 25 u, under restraints that keep the channel whole, its back bonds free of anions, the anions apart and the film unpolarised. Then r²SCAN relaxed it for up to about eight steps at one k-point, with the channel's inner planes held, and lined up the two sides by the potentials at their atoms. The insulator's edges are medians over 6 cells of the glass alone, which PET-MAD quenched and r²SCAN relaxed. They are from PBE0 with 1/ε∞ of exact exchange, in one snapshot of PET-MAD's zero-point and 300 K vibrations. The channel's edges are HSE06's at r²SCAN's lattice, with the valence edge raised as spin–orbit coupling raises r²SCAN's. The code is our DFT code, but for the channel's lattice and spin–orbit shift and the glass's ε∞, which are VASP's.", "check_against_measurements": {"summary": "This method failed its check, against internal photoemission from one group on 12 channels and photoemission from seven groups on silicon. Between channels, a change in the insulator's conduction edge over the channel's valence edge was 0.68 eV off (root mean square), where 0.5 was allowed and predicting no change gives 0.70. A change of insulator was 0.69 eV off for electrons, against 0.64, and 0.87 for holes, against 0.92. Without silica, both were about twice as far off as predicting no change. Against internal photoemission, the conduction edges of insulators other than silica lay 0.5 eV too low on silicon, on average, and 0.5 eV too high on germanium. Barriers for holes were 0.7 eV too high on average, and Al₂O₃'s and HfO₂'s on silicon 0.9 to 2.3 eV too high. Nine of the alloy channels weren't compared, SiGe among them. The channel's gap, which the barrier for electrons subtracts, is unchecked, as are the density, the permittivity and the bonds.", "properties": {}}, "caveats": ["The potential feels no long-range field, and it sets where the ions near the interface end up, and so the interface's dipole. Melting eight pairs again in r²SCAN moved their mean barriers by up to 0.7 eV, and the standard errors leave that out.", "A stack has a gap if r²SCAN gives it over 0.3 eV at its one k-point. The others are averaged in, and the mean is unsound if they are the majority.", "By our own rule, a cell is partly crystallised if its cations' strongest Bragg peak is over half a perfect crystal's. Glassy ones have 0.15 to 0.4 of it, and some lie between.", "The hybrid's gaps of these glasses can miss those of real films by about 2 eV either way. Silica's is 9.9 eV against a measured 8.9 (Afanas'ev and Stesmans, 2000)."], "why_null": "On silicon, melts by this potential put the conduction edges of Al₂O₃, AlN and ZrO₂ 0.9 to 1.7 eV below those from internal photoemission, so such melts' barriers are left null where the cations are mostly Al or mostly Zr.", "against_photoemission": "This very pair wasn't compared. In the check's Al₂O₃ on Si, the insulator's conduction edge over the channel's valence edge is 1.37 eV below the median of 4 series of measurements (whose values span 0.6 eV), and the barrier for holes is 1.87 eV above the median of 6 series of measurements (whose values span 1.0 eV). This design may miss by another amount.", "this_stack": {"electron_barrier_ev": null, "hole_barrier_ev": null, "r2scan_gap_at_one_k_point_ev": 1.216}, "mean_of_all_stacks": {"electron_barrier_ev": null, "hole_barrier_ev": null, "percent_with_a_gap": 90.0}, "partly_crystallised": false, "strongest_bragg_peak_of_the_cations": 0.222, "mean_atom_of_the_channel_faces": {"bonds_to_insulator_anions": 2.0, "bonds_to_insulator_cations": 0.0, "bonds_along_the_face": 0.0, "share_with_under_four_bonds": 0.0}, "largest_force_left_ev_angstrom": 0.328, "quench_ps": 14.1, "structure_from_learned_potential": {"lattice_angstrom": [[10.88, 0.0, 0.0], [0.0, 10.88, 0.0], [0.0, 0.0, 31.083]], "sites_fractional": [["Si", 0.9779, 0.9803, 0.439], ["Si", 0.2837, 0.2797, 0.4398], ["Si", 0.9982, 0.5386, 0.442], ["Si", 0.2232, 0.7282, 0.4377], ["Si", 0.512, 0.0315, 0.4357], ["Si", 0.7297, 0.2235, 0.4373], ["Si", 0.4921, 0.4808, 0.4384], ["Si", 0.7658, 0.7784, 0.4374], ["Si", 0.1182, 0.3819, 0.4018], ["Si", 0.3783, 0.1398, 0.3911], ["Si", 0.1247, 0.8774, 0.3948], ["Si", 0.3727, 0.6208, 0.3969], ["Si", 0.6261, 0.3704, 0.3935], ["Si", 0.8733, 0.1204, 0.3941], ["Si", 0.6185, 0.8808, 0.3955], ["Si", 0.8693, 0.6343, 0.3921], ["Si", 0.0024, 0.2516, 0.3532], ["Si", 0.2508, 0.0032, 0.3512], ["Si", 0.0013, 0.754, 0.3493], ["Si", 0.2461, 0.4972, 0.3524], ["Si", 0.5037, 0.2548, 0.3474], ["Si", 0.7477, 0.9984, 0.3499], ["Si", 0.498, 0.7481, 0.3522], ["Si", 0.7495, 0.5004, 0.3505], ["Si", 0.125, 0.125, 0.3063], ["Si", 0.375, 0.375, 0.3063], ["Si", 0.125, 0.625, 0.3063], ["Si", 0.375, 0.875, 0.3063], ["Si", 0.625, 0.125, 0.3063], ["Si", 0.875, 0.375, 0.3063], ["Si", 0.625, 0.625, 0.3063], ["Si", 0.875, 0.875, 0.3063], ["Si", 0.0, 0.0, 0.2625], ["Si", 0.25, 0.25, 0.2625], ["Si", 0.0, 0.5, 0.2625], ["Si", 0.25, 0.75, 0.2625], ["Si", 0.5, 0.0, 0.2625], ["Si", 0.75, 0.25, 0.2625], ["Si", 0.5, 0.5, 0.2625], ["Si", 0.75, 0.75, 0.2625], ["Si", 0.125, 0.375, 0.2188], ["Si", 0.375, 0.125, 0.2188], ["Si", 0.125, 0.875, 0.2188], ["Si", 0.375, 0.625, 0.2188], ["Si", 0.625, 0.375, 0.2188], ["Si", 0.875, 0.125, 0.2188], ["Si", 0.625, 0.875, 0.2188], ["Si", 0.875, 0.625, 0.2188], ["Si", 0.0, 0.25, 0.175], ["Si", 0.25, 0.0, 0.175], ["Si", 0.0, 0.75, 0.175], ["Si", 0.25, 0.5, 0.175], ["Si", 0.5, 0.25, 0.175], ["Si", 0.75, 0.0, 0.175], ["Si", 0.5, 0.75, 0.175], ["Si", 0.75, 0.5, 0.175], ["Si", 0.125, 0.125, 0.1313], ["Si", 0.375, 0.375, 0.1313], ["Si", 0.125, 0.625, 0.1313], ["Si", 0.375, 0.875, 0.1313], ["Si", 0.625, 0.125, 0.1313], ["Si", 0.875, 0.375, 0.1313], ["Si", 0.625, 0.625, 0.1313], ["Si", 0.875, 0.875, 0.1313], ["Si", 0.0053, 0.9971, 0.085], ["Si", 0.2523, 0.2494, 0.0874], ["Si", 0.997, 0.5023, 0.0874], ["Si", 0.2517, 0.7498, 0.0841], ["Si", 0.4978, 0.0021, 0.0891], ["Si", 0.7561, 0.2466, 0.0911], ["Si", 0.4995, 0.5013, 0.0853], ["Si", 0.754, 0.7456, 0.0876], ["Si", 0.1277, 0.3782, 0.0464], ["Si", 0.3769, 0.1265, 0.043], ["Si", 0.1275, 0.875, 0.0363], ["Si", 0.3811, 0.6271, 0.0378], ["Si", 0.6334, 0.3658, 0.0479], ["Si", 0.8801, 0.1319, 0.0456], ["Si", 0.6294, 0.8774, 0.0493], ["Si", 0.875, 0.6254, 0.0399], ["Si", 0.0007, 0.2623, 0.0019], ["Si", 0.2868, 0.9817, 0.9961], ["Si", 0.0143, 0.7283, 0.9927], ["Si", 0.2219, 0.5191, 0.0003], ["Si", 0.5323, 0.2255, 0.0033], ["Si", 0.7339, 0.0207, 0.0076], ["Si", 0.506, 0.7768, 0.9995], ["Si", 0.7772, 0.4607, 0.0036], ["O", 0.7868, 0.2835, 0.4808], ["Al", 0.4944, 0.0854, 0.5903], ["Mg", 0.0618, 0.1949, 0.5109], ["Mg", 0.5266, 0.6935, 0.9005], ["O", 0.301, 0.4929, 0.7802], ["O", 0.1519, 0.5462, 0.6116], ["O", 0.6121, 0.3676, 0.539], ["O", 0.4515, 0.8581, 0.8741], ["Al", 0.1322, 0.175, 0.8231], ["Mg", 0.1384, 0.7157, 0.5976], ["O", 0.2232, 0.1504, 0.6981], ["O", 0.9991, 0.0203, 0.9094], ["O", 0.6631, 0.5219, 0.7933], ["O", 0.117, 0.6274, 0.4508], ["Mg", 0.1924, 0.3025, 0.9162], ["O", 0.0622, 0.203, 0.9593], ["O", 0.1309, 0.3005, 0.6321], ["O", 0.8156, 0.8769, 0.5584], ["O", 0.7602, 0.9294, 0.6465], ["O", 0.4851, 0.5318, 0.9245], ["Mg", 0.7533, 0.4544, 0.4966], ["O", 0.4339, 0.1505, 0.5429], ["Mg", 0.44, 0.3281, 0.5304], ["O", 0.3632, 0.0563, 0.626], ["O", 0.12, 0.623, 0.9856], ["O", 0.6569, 0.8332, 0.8113], ["O", 0.9197, 0.1598, 0.5532], ["O", 0.8094, 0.3566, 0.8134], ["O", 0.4074, 0.2774, 0.8015], ["Al", 0.1461, 0.4551, 0.7665], ["Al", 0.852, 0.2701, 0.6953], ["Al", 0.578, 0.4091, 0.9302], ["Mg", 0.174, 0.0034, 0.8977], ["O", 0.4834, 0.0892, 0.7107], ["O", 0.6225, 0.1098, 0.9884], ["O", 0.8805, 0.869, 0.451], ["Al", 0.7081, 0.9378, 0.5933], ["Al", 0.9675, 0.1801, 0.9041], ["Al", 0.371, 0.1402, 0.6737], ["O", 0.8891, 0.9732, 0.7981], ["O", 0.8022, 0.8677, 0.885], ["Al", 0.4356, 0.9496, 0.739], ["O", 0.9843, 0.9613, 0.7074], ["O", 0.3444, 0.386, 0.582], ["O", 0.8794, 0.1831, 0.7434], ["O", 0.9544, 0.7647, 0.9456], ["O", 0.2957, 0.9163, 0.7134], ["O", 0.7348, 0.5771, 0.5486], ["O", 0.6613, 0.6294, 0.8623], ["O", 0.2899, 0.8055, 0.5756], ["O", 0.0553, 0.7922, 0.5454], ["O", 0.0215, 0.5269, 0.7902], ["Al", 0.3058, 0.7771, 0.8561], ["Al", 0.1967, 0.2983, 0.682], ["O", 0.622, 0.2834, 0.7539], ["O", 0.7034, 0.2138, 0.6804], ["Al", 0.7102, 0.4687, 0.8483], ["O", 0.7225, 0.4606, 0.9533], ["Mg", 0.4601, 0.3798, 0.7494], ["O", 0.2407, 0.6643, 0.7073], ["Mg", 0.9243, 0.0111, 0.65], ["Mg", 0.3771, 0.6457, 0.752], ["O", 0.4353, 0.7264, 0.6451], ["Mg", 0.6721, 0.8453, 0.6958], ["O", 0.5123, 0.8131, 0.7268], ["O", 0.8108, 0.6748, 0.7525], ["O", 0.552, 0.4887, 0.6259], ["Al", 0.7323, 0.3976, 0.7649], ["Al", 0.0151, 0.208, 0.5995], ["O", 0.872, 0.7038, 0.8279], ["Al", 0.4413, 0.3669, 0.6266], ["O", 0.0156, 0.3484, 0.9021], ["O", 0.179, 0.8707, 0.8568], ["Mg", 0.0643, 0.9068, 0.8102], ["O", 0.6913, 0.6604, 0.6756], ["O", 0.6786, 0.1029, 0.5849], ["O", 0.8075, 0.961, 0.9691], ["O", 0.4044, 0.8865, 0.9877], ["O", 0.2535, 0.4469, 0.9556], ["Mg", 0.9771, 0.4047, 0.8394], ["O", 0.5816, 0.5389, 0.4757], ["Al", 0.7691, 0.9368, 0.8353], ["Al", 0.8716, 0.0158, 0.7435], ["Al", 0.6325, 0.1434, 0.7245], ["O", 0.9161, 0.2018, 0.6489], ["O", 0.6285, 0.3531, 0.8791], ["Al", 0.6161, 0.6516, 0.5163], ["O", 0.3942, 0.376, 0.4628], ["O", 0.1315, 0.4122, 0.713], ["O", 0.9158, 0.5305, 0.4851], ["Al", 0.6915, 0.2214, 0.6252], ["Mg", 0.1238, 0.557, 0.674], ["O", 0.2318, 0.157, 0.868], ["O", 0.0948, 0.3113, 0.5557], ["Al", 0.664, 0.4616, 0.5823], ["O", 0.0167, 0.0361, 0.4848], ["Mg", 0.8482, 0.1786, 0.8078], ["O", 0.526, 0.2289, 0.6221], ["O", 0.8167, 0.4275, 0.7153], ["O", 0.9854, 0.1883, 0.8459], ["O", 0.7245, 0.0937, 0.8422], ["Mg", 0.4601, 0.9763, 0.9239], ["O", 0.809, 0.2289, 0.9138], ["O", 0.5017, 0.2991, 0.9599], ["O", 0.3103, 0.6682, 0.8954], ["O", 0.9685, 0.6391, 0.6854], ["O", 0.2814, 0.0251, 0.9462], ["Mg", 0.9667, 0.9774, 0.5485], ["Al", 0.5392, 0.6059, 0.6693], ["Al", 0.9567, 0.6724, 0.7819], ["O", 0.6236, 0.1237, 0.4534], ["O", 0.5068, 0.6847, 0.5521], ["Al", 0.3308, 0.5216, 0.9121], ["Al", 0.4982, 0.8581, 0.8181], ["Al", 0.33, 0.0783, 0.5086], ["O", 0.3865, 0.7427, 0.8071], ["O", 0.167, 0.8242, 0.6481], ["Al", 0.1827, 0.4009, 0.59], ["O", 0.7233, 0.736, 0.4857], ["O", 0.9005, 0.3755, 0.9837], ["Al", 0.6653, 0.1866, 0.8836], ["Al", 0.8643, 0.3877, 0.9235], ["O", 0.5759, 0.7612, 0.955], ["O", 0.2422, 0.201, 0.4828], ["O", 0.5229, 0.1145, 0.8907], ["O", 0.363, 0.3152, 0.6741], ["O", 0.7628, 0.3474, 0.6017], ["Mg", 0.0612, 0.7864, 0.7034], ["Mg", 0.2143, 0.9709, 0.6062], ["O", 0.2929, 0.4076, 0.8758], ["O", 0.2704, 0.7838, 0.4822], ["Al", 0.3042, 0.3795, 0.8219], ["O", 0.4493, 0.9945, 0.7938], ["O", 0.2165, 0.0008, 0.5369], ["O", 0.8484, 0.4965, 0.8814], ["Al", 0.2047, 0.8408, 0.5279], ["O", 0.4827, 0.533, 0.7152], ["Al", 0.4461, 0.782, 0.5893], ["Al", 0.8215, 0.5971, 0.7018], ["Al", 0.3042, 0.7857, 0.6777], ["Mg", 0.1527, 0.0191, 0.7283], ["Mg", 0.4156, 0.1308, 0.8375], ["Mg", 0.7564, 0.2252, 0.5416], ["Mg", 0.8742, 0.7232, 0.5303], ["Al", 0.8954, 0.9108, 0.9275], ["O", 0.0608, 0.7817, 0.7664], ["O", 0.4236, 0.9922, 0.4747], ["O", 0.138, 0.0571, 0.7872], ["O", 0.1483, 0.3312, 0.806], ["O", 0.051, 0.0419, 0.606], ["O", 0.7126, 0.0025, 0.7329], ["Al", 0.7196, 0.6792, 0.8049], ["O", 0.5411, 0.9189, 0.5892], ["Mg", 0.8286, 0.6834, 0.8874]]}, "structure_after_r2scan": {"lattice_angstrom": [[10.88, 0.0, 0.0], [0.0, 10.88, 0.0], [0.0, 0.0, 31.083]], "sites_fractional": [["Si", 0.9758, 0.9906, 0.4394], ["Si", 0.2895, 0.278, 0.438], ["Si", 0.003, 0.5204, 0.4383], ["Si", 0.2174, 0.7211, 0.4374], ["Si", 0.5088, 0.0281, 0.4352], ["Si", 0.7257, 0.2194, 0.4367], ["Si", 0.4939, 0.4842, 0.4357], ["Si", 0.7739, 0.7792, 0.4376], ["Si", 0.1244, 0.3749, 0.3993], ["Si", 0.3789, 0.1366, 0.39], ["Si", 0.1235, 0.8795, 0.3968], ["Si", 0.371, 0.6225, 0.3958], ["Si", 0.6273, 0.3708, 0.3928], ["Si", 0.87, 0.121, 0.3926], ["Si", 0.6203, 0.8779, 0.3967], ["Si", 0.8727, 0.6312, 0.3927], ["Si", 0.0018, 0.2499, 0.352], ["Si", 0.2495, 0.0013, 0.351], ["Si", 0.0018, 0.7553, 0.3499], ["Si", 0.2475, 0.4967, 0.3512], ["Si", 0.5038, 0.254, 0.3469], ["Si", 0.7457, 0.9962, 0.3495], ["Si", 0.4989, 0.7487, 0.3518], ["Si", 0.7507, 0.5013, 0.3501], ["Si", 0.125, 0.125, 0.3063], ["Si", 0.375, 0.375, 0.3063], ["Si", 0.125, 0.625, 0.3063], ["Si", 0.375, 0.875, 0.3063], ["Si", 0.625, 0.125, 0.3063], ["Si", 0.875, 0.375, 0.3063], ["Si", 0.625, 0.625, 0.3063], ["Si", 0.875, 0.875, 0.3063], ["Si", 0.0, 0.0, 0.2625], ["Si", 0.25, 0.25, 0.2625], ["Si", 0.0, 0.5, 0.2625], ["Si", 0.25, 0.75, 0.2625], ["Si", 0.5, 0.0, 0.2625], ["Si", 0.75, 0.25, 0.2625], ["Si", 0.5, 0.5, 0.2625], ["Si", 0.75, 0.75, 0.2625], ["Si", 0.125, 0.375, 0.2188], ["Si", 0.375, 0.125, 0.2188], ["Si", 0.125, 0.875, 0.2188], ["Si", 0.375, 0.625, 0.2188], ["Si", 0.625, 0.375, 0.2188], ["Si", 0.875, 0.125, 0.2188], ["Si", 0.625, 0.875, 0.2188], ["Si", 0.875, 0.625, 0.2188], ["Si", 0.0, 0.25, 0.175], ["Si", 0.25, 0.0, 0.175], ["Si", 0.0, 0.75, 0.175], ["Si", 0.25, 0.5, 0.175], ["Si", 0.5, 0.25, 0.175], ["Si", 0.75, 0.0, 0.175], ["Si", 0.5, 0.75, 0.175], ["Si", 0.75, 0.5, 0.175], ["Si", 0.125, 0.125, 0.1313], ["Si", 0.375, 0.375, 0.1313], ["Si", 0.125, 0.625, 0.1313], ["Si", 0.375, 0.875, 0.1313], ["Si", 0.625, 0.125, 0.1313], ["Si", 0.875, 0.375, 0.1313], ["Si", 0.625, 0.625, 0.1313], ["Si", 0.875, 0.875, 0.1313], ["Si", 0.002, 0.9972, 0.0858], ["Si", 0.2517, 0.2502, 0.0877], ["Si", 0.9964, 0.5016, 0.0878], ["Si", 0.2507, 0.749, 0.0837], ["Si", 0.4979, 0.0013, 0.0878], ["Si", 0.7569, 0.2452, 0.0907], ["Si", 0.5002, 0.4994, 0.0859], ["Si", 0.7529, 0.746, 0.0873], ["Si", 0.1266, 0.3781, 0.0466], ["Si", 0.3719, 0.1278, 0.0423], ["Si", 0.1182, 0.875, 0.0371], ["Si", 0.3811, 0.6208, 0.0377], ["Si", 0.6303, 0.3629, 0.0481], ["Si", 0.8784, 0.128, 0.0446], ["Si", 0.6299, 0.8749, 0.0468], ["Si", 0.8718, 0.6212, 0.0402], ["Si", 0.0015, 0.2601, 0.0026], ["Si", 0.2779, 0.9783, 0.9972], ["Si", 0.0102, 0.7254, 0.9942], ["Si", 0.2192, 0.5195, 0.0003], ["Si", 0.5274, 0.2252, 0.0031], ["Si", 0.7308, 0.0205, 0.0053], ["Si", 0.4925, 0.7796, 0.9991], ["Si", 0.7753, 0.455, 0.0038], ["O", 0.7845, 0.2702, 0.4823], ["Al", 0.4845, 0.0753, 0.5899], ["Mg", 0.9778, 0.2429, 0.5049], ["Mg", 0.5146, 0.6937, 0.8954], ["O", 0.2878, 0.4789, 0.7783], ["O", 0.1387, 0.54, 0.6089], ["O", 0.5976, 0.3642, 0.5375], ["O", 0.4514, 0.8543, 0.8634], ["Al", 0.1284, 0.1596, 0.8226], ["Mg", 0.1283, 0.7102, 0.5963], ["O", 0.225, 0.1448, 0.6939], ["O", 0.0024, 0.014, 0.9124], ["O", 0.6565, 0.5104, 0.7932], ["O", 0.112, 0.6189, 0.4511], ["Mg", 0.1872, 0.3036, 0.9174], ["O", 0.0672, 0.2024, 0.9602], ["O", 0.1251, 0.2953, 0.627], ["O", 0.8099, 0.8911, 0.5582], ["O", 0.756, 0.9234, 0.6472], ["O", 0.482, 0.5327, 0.9234], ["Mg", 0.751, 0.4475, 0.4946], ["O", 0.4336, 0.1424, 0.5421], ["Mg", 0.4252, 0.3188, 0.5254], ["O", 0.3544, 0.0489, 0.6242], ["O", 0.1189, 0.6243, 0.9851], ["O", 0.6571, 0.8244, 0.8098], ["O", 0.8905, 0.168, 0.5556], ["O", 0.8089, 0.3496, 0.8144], ["O", 0.4124, 0.2802, 0.8056], ["Al", 0.1348, 0.4346, 0.7645], ["Al", 0.8501, 0.2675, 0.6951], ["Al", 0.5727, 0.4082, 0.9303], ["Mg", 0.1764, 0.9919, 0.8975], ["O", 0.4793, 0.093, 0.7066], ["O", 0.6195, 0.1122, 0.9885], ["O", 0.8847, 0.8738, 0.453], ["Al", 0.7, 0.9371, 0.595], ["Al", 0.9666, 0.1716, 0.9044], ["Al", 0.3737, 0.1518, 0.6677], ["O", 0.8846, 0.9666, 0.797], ["O", 0.8072, 0.8598, 0.8828], ["Al", 0.426, 0.9586, 0.7352], ["O", 0.9792, 0.9582, 0.7059], ["O", 0.3312, 0.3835, 0.5761], ["O", 0.8788, 0.1829, 0.7437], ["O", 0.9485, 0.7613, 0.9473], ["O", 0.2924, 0.9054, 0.7103], ["O", 0.7341, 0.5683, 0.5466], ["O", 0.6579, 0.6219, 0.8618], ["O", 0.2853, 0.7922, 0.575], ["O", 0.0493, 0.7898, 0.5441], ["O", 0.0148, 0.5127, 0.7883], ["Al", 0.3062, 0.7771, 0.85], ["Al", 0.1833, 0.2897, 0.6782], ["O", 0.6207, 0.2791, 0.7547], ["O", 0.7007, 0.2107, 0.6806], ["Al", 0.707, 0.4612, 0.8489], ["O", 0.7188, 0.4562, 0.9536], ["Mg", 0.4708, 0.3907, 0.7579], ["O", 0.2226, 0.6559, 0.7021], ["Mg", 0.9191, 0.0118, 0.6486], ["Mg", 0.3463, 0.6319, 0.7494], ["O", 0.4266, 0.7243, 0.646], ["Mg", 0.6708, 0.8436, 0.6989], ["O", 0.5203, 0.8286, 0.7366], ["O", 0.804, 0.6647, 0.7516], ["O", 0.5358, 0.4892, 0.6239], ["Al", 0.7346, 0.3892, 0.7657], ["Al", 0.0025, 0.2098, 0.5973], ["O", 0.8689, 0.6864, 0.8269], ["Al", 0.4228, 0.3707, 0.6222], ["O", 0.0113, 0.3397, 0.9016], ["O", 0.1752, 0.8659, 0.8537], ["Mg", 0.0603, 0.8972, 0.8071], ["O", 0.6789, 0.6569, 0.6757], ["O", 0.6597, 0.1013, 0.5887], ["O", 0.7924, 0.9629, 0.9639], ["O", 0.3775, 0.8718, 0.0075], ["O", 0.2503, 0.4508, 0.9547], ["Mg", 0.9741, 0.3999, 0.8403], ["O", 0.5825, 0.5416, 0.4736], ["Al", 0.7638, 0.9304, 0.8342], ["Al", 0.8707, 0.0158, 0.743], ["Al", 0.6276, 0.1413, 0.7246], ["O", 0.9187, 0.2027, 0.65], ["O", 0.6263, 0.3468, 0.8802], ["Al", 0.6187, 0.6493, 0.5151], ["O", 0.3967, 0.3801, 0.4592], ["O", 0.1121, 0.3975, 0.7106], ["O", 0.9268, 0.4725, 0.4797], ["Al", 0.6695, 0.2244, 0.6272], ["Mg", 0.106, 0.544, 0.6712], ["O", 0.2309, 0.1469, 0.8668], ["O", 0.0719, 0.3136, 0.5517], ["Al", 0.6499, 0.4614, 0.5803], ["O", 0.0008, 0.065, 0.4838], ["Mg", 0.8463, 0.1707, 0.8088], ["O", 0.5037, 0.2258, 0.6255], ["O", 0.8107, 0.4229, 0.715], ["O", 0.9838, 0.1729, 0.8466], ["O", 0.721, 0.0869, 0.8424], ["Mg", 0.467, 0.9555, 0.9176], ["O", 0.8074, 0.2205, 0.9139], ["O", 0.4945, 0.2997, 0.96], ["O", 0.3144, 0.6661, 0.8893], ["O", 0.9541, 0.6326, 0.6815], ["O", 0.2922, 0.9942, 0.9452], ["Mg", 0.9596, 0.9947, 0.5457], ["Al", 0.5281, 0.6004, 0.6694], ["Al", 0.9511, 0.659, 0.7805], ["O", 0.618, 0.123, 0.4529], ["O", 0.5123, 0.6793, 0.5529], ["Al", 0.3269, 0.5227, 0.9103], ["Al", 0.4955, 0.8476, 0.8026], ["Al", 0.3261, 0.0733, 0.5076], ["O", 0.3733, 0.7353, 0.7999], ["O", 0.1512, 0.8243, 0.6453], ["Al", 0.169, 0.3975, 0.5848], ["O", 0.7332, 0.7315, 0.4861], ["O", 0.8983, 0.3703, 0.9836], ["Al", 0.6629, 0.1795, 0.8844], ["Al", 0.8598, 0.3791, 0.9236], ["O", 0.5272, 0.7964, 0.9485], ["O", 0.2617, 0.206, 0.4829], ["O", 0.5214, 0.1076, 0.8911], ["O", 0.3418, 0.3243, 0.6683], ["O", 0.741, 0.3471, 0.6031], ["Mg", 0.046, 0.779, 0.7013], ["Mg", 0.203, 0.971, 0.604], ["O", 0.2783, 0.4086, 0.8752], ["O", 0.2673, 0.7722, 0.4824], ["Al", 0.294, 0.37, 0.8222], ["O", 0.4382, 0.9979, 0.7901], ["O", 0.2159, 0.9904, 0.5354], ["O", 0.8453, 0.4891, 0.882], ["Al", 0.2022, 0.8322, 0.5275], ["O", 0.4723, 0.5333, 0.7163], ["Al", 0.4416, 0.7741, 0.5891], ["Al", 0.81, 0.5906, 0.7006], ["Al", 0.2867, 0.7795, 0.6739], ["Mg", 0.1509, 0.0148, 0.7244], ["Mg", 0.4163, 0.1233, 0.8375], ["Mg", 0.7249, 0.2202, 0.5429], ["Mg", 0.8705, 0.7418, 0.5326], ["Al", 0.8929, 0.9057, 0.927], ["O", 0.0525, 0.7695, 0.764], ["O", 0.421, 0.9855, 0.474], ["O", 0.1301, 0.0494, 0.7835], ["O", 0.1426, 0.3152, 0.8047], ["O", 0.0411, 0.0447, 0.6023], ["O", 0.712, 0.0042, 0.7324], ["Al", 0.7154, 0.6699, 0.8048], ["O", 0.535, 0.911, 0.5892], ["Mg", 0.8265, 0.6755, 0.8864]]}, "definitions": "The barrier for holes is the channel's valence edge less the insulator's, and that for electrons is the insulator's conduction edge less the channel's. By our own rule, the glass's valence edge passes over one filled level for every 20 anions, which in oxides usually puts it 0.2 to 0.7 eV under the highest, and with nitrogen can put it further. Its conduction edge passes over up to as many empty levels that are spread over fewer than ten atoms.", "run_times": ["r²SCAN and HSE06 on the channel's crystal in our DFT code (8 atoms): 26 s on 16 vCPUs (Intel Xeon).", "melt, quench and vibrations of the glass with PET-MAD, 6 runs (131 atoms): 1,795 to 3,274 s each on 4 vCPUs (AMD EPYC, Intel Xeon).", "r²SCAN relaxation of the glass in our DFT code, 6 runs (131 atoms): 74 to 202 s each on 16 vCPUs (AMD EPYC, Intel Xeon).", "levels of the glass in our DFT code, once with HSE06 and twice with dielectric-dependent PBE0, 6 runs (131 atoms): 227 to 406 s each on 16 vCPUs (AMD EPYC).", "melt and quench of the insulator on the channel with PET-MAD, 10 runs (242 atoms): 695 to 1,437 s each on 16 vCPUs (AMD EPYC, Intel Xeon).", "r²SCAN relaxation of the stack in our DFT code, 10 runs (242 atoms): 74 to 176 s each on 16 vCPUs (AMD EPYC)."]}